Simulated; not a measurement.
{"formula": "ScTiP2", "space_group": "R-3m", "property": "electric field gradients and quadrupole couplings", "method": {"name": "r²SCAN", "program": "dft", "known_error": "In our tests on 74 crystals, 83 quadrupole couplings of various elements lay typically 10% from the measured ones, and within 25% four times in five, though small ones can be far off."}, "notes": ["The gradients are for atoms at rest. Vzz is the tensor's principal value of largest size. A coupling is the size of eQVzz/h, for the isotope's tabulated quadrupole moment Q (Stone, IAEA, INDC(NDS)-0833, 2021)."], "caution": "Some of these results are doubtful; see the notes after them.", "structure": {"cell": {"a": 3.622, "c": 17.912}, "sites": [["Sc", "3a", 0, 0, 0], ["Ti", "3b", 0, 0, 0.5], ["P", "6c", 0, 0, 0.2452]], "relaxed_in": "r²SCAN", "starting_structure": "a calculated one from the Alexandria database"}, "values": {"sites": {"Sc": {"Vzz_1e21_V_per_m2": 0.49, "asymmetry": 0.0, "Vzz_axis": "along c", "isotope": "45Sc", "quadrupole_coupling_size_MHz": 2.62, "highest_NQR_line_MHz": 0.562}, "Ti": {"Vzz_1e21_V_per_m2": -1.05, "asymmetry": 0.0, "isotope": "49Ti", "quadrupole_coupling_size_MHz": 6.24, "highest_NQR_line_MHz": 1.34}, "P": {"Vzz_1e21_V_per_m2": -0.3, "asymmetry": 0.0}}}, "ground_state": {"method": "r²SCAN", "program": "dft", "energy_above_hull_meV_per_atom": 52, "magnetic_order": "none"}, "notes_on_the_results": {"notes": ["At Ti and P, a coarser mesh of k-points may change the gradient by up to a quarter, or by 0.04 × 10²¹ V/m² where it is small."]}, "run_times": {"this_property": ["r²SCAN single point with electric field gradients, 2 runs (4 atoms): 8 s (6,912 k-points) and 14 s (16,384 k-points) on 16 vCPUs (AMD EPYC)."]}}